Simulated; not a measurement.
{"formula": "W3MoSe4S4", "space_group": "P3m1", "property": "Seebeck coefficient against doping and temperature", "of": {"carriers": "holes"}, "method": {"name": "Boltzmann equation at a constant relaxation time, on HSE06's bands with spin–orbit coupling, as our own script fitted them to its levels and r²SCAN's", "program": "The DFT code and BoltzTraP2 26.3.1", "known_error": "In our tests on 16 doped crystals with gaps under 1 eV in r²SCAN, it missed 66 measured coefficients by 20 μV/K in the median, and nine in ten by under 70. Our checks add no k-points between the lines that a note describes, so a value can occasionally be off by several times what they show, above all where many bands cross near an edge, as in a supercell."}, "notes": ["Each mass is that of one parabolic band with as many holes and the same conductivity or Seebeck coefficient. Those are of the holes alone, and count the undoped crystal's own among them.", "While one sign of carrier conducts, the coefficient depends on how the relaxation time changes with energy, and not on its length. The second set of values has scattering in proportion to the density of states, which in doped crystals missed measurements by more, nearly always falling short, and sometimes had the wrong sign.", "Doping only moves the Fermi level in the static crystal's bands, which is crude at 10²¹ per cm³. Phonon drag and polarons are left out, and whether the crystal can be so doped or so heated isn't calculated.", "The remaining notes are on the crystal's structure and ground state.", "With spin–orbit coupling a gap in r²SCAN+rVV10 is usually too narrow, so it needn't be nearer the real one than the gap without."], "caution": "Some of these results are doubtful; see the notes after them.", "structure": {"cell": {"a": 3.232, "c": 25.643}, "sites": [["W", "1a", 0, 0, 0], ["W", "1a", 0, 0, 0.4918], ["W", "1b", "1/3", "2/3", 0.2501], ["Mo", "1b", "1/3", "2/3", 0.7416], ["Se", "1a", 0, 0, 0.6759], ["Se", "1a", 0, 0, 0.8072], ["Se", "1b", "1/3", "2/3", 0.0659], ["Se", "1b", "1/3", "2/3", 0.9341], ["S", "1a", 0, 0, 0.1899], ["S", "1a", 0, 0, 0.3102], ["S", "1b", "1/3", "2/3", 0.4316], ["S", "1b", "1/3", "2/3", 0.5519]], "relaxed_in": "r²SCAN+rVV10", "starting_structure": "a calculated one from the Alexandria database"}, "values": {"net_doping_per_cm3": [1e+18, 1e+19, 1e+20, 1e+21], "seebeck_coefficient_microvolt_per_K": {"300 K": [405, 208, 53, 27], "600 K": [479, 283, 118, 59], "900 K": [470, 349, 178, 90]}, "seebeck_coefficient_with_scattering_by_density_of_states_microvolt_per_K": {"300 K": [395, 197, 12, 9], "600 K": [445, 246, 50, 9], "900 K": [447, 283, 91, 12]}, "seebeck_coefficient_by_axis_microvolt_per_K": {"a": {"300 K": [405, 208, 52, 30], "600 K": [478, 282, 116, 59], "900 K": [467, 346, 175, 88]}, "c": {"300 K": [null, null, null, null], "600 K": [null, null, null, null], "900 K": [null, 574, 345, null]}}, "conductivity_over_relaxation_time_1e18_per_ohm_m_s": {"300 K": [0.048, 0.48, 3.9, 24], "600 K": [0.043, 0.42, 3.6, 23], "900 K": [0.041, 0.37, 3.3, 22]}, "conductivity_over_relaxation_time_by_axis_1e18_per_ohm_m_s": {"a": {"300 K": [0.073, 0.72, 5.8, 33], "600 K": [0.064, 0.63, 5.3, 33], "900 K": [0.06, 0.55, 4.8, 32]}, "c": {"300 K": [null, null, null, null], "600 K": [null, null, null, null], "900 K": [null, 0.012, 0.17, null]}}, "undoped_seebeck_coefficient_microvolt_per_K": {"600 K": -250, "900 K": -206}, "undoped_seebeck_coefficient_with_scattering_by_density_of_states_microvolt_per_K": {"600 K": 162, "900 K": 56}, "undoped_seebeck_coefficient_by_axis_microvolt_per_K": {"a": {"600 K": -251, "900 K": -207}, "c": {"600 K": null, "900 K": null}}, "undoped_conductivity_over_relaxation_time_1e18_per_ohm_m_s": {"600 K": 0.00053, "900 K": 0.018}, "undoped_conductivity_over_relaxation_time_by_axis_1e18_per_ohm_m_s": {"a": {"600 K": 0.00079, "900 K": 0.027}, "c": {"600 K": null, "900 K": null}}, "undoped_carriers_of_each_sign_per_cm3": {"600 K": 4800000000000000.0, "900 K": 1.9e+17}, "fermi_level_below_the_valence_band_top_eV": {"300 K": [-0.07, 0.0, 0.14, 0.46], "600 K": [-0.18, -0.06, 0.12, 0.45], "900 K": [-0.32, -0.14, 0.08, 0.43]}, "conductivity_mass_in_electron_masses": {"300 K": [0.58, 0.59, 0.72, 1.2], "600 K": [0.66, 0.67, 0.78, 1.2], "900 K": [0.76, 0.77, 0.86, 1.3]}, "seebeck_mass_in_electron_masses": {"300 K": [0.5, 0.48, 0.39, 0.91], "600 K": [0.45, 0.44, 0.47, 1.0], "900 K": [0.5, 0.5, 0.57, 1.1]}, "highest_power_factor_over_relaxation_time_1e10_W_per_m_K2_s": {"300 K": 2.6, "600 K": 8.2, "900 K": 18}, "doping_at_that_power_factor_per_cm3": {"300 K": 6e+20, "600 K": 7e+20, "900 K": 1e+21}, "seebeck_coefficient_at_that_power_factor_microvolt_per_K": {"300 K": 40, "600 K": 68, "900 K": 90}, "with_a_coefficient_of_at_least_100_microvolt_per_K": {"highest_power_factor_over_relaxation_time_1e10_W_per_m_K2_s": {"300 K": 2.1, "600 K": 5.4, "900 K": 17}, "doping_at_that_power_factor_per_cm3": {"300 K": 2e+19, "600 K": 2e+20, "900 K": 7e+20}, "seebeck_coefficient_at_that_power_factor_microvolt_per_K": {"300 K": 169, "600 K": 100, "900 K": 100}}, "gap_of_these_bands_eV": 0.95}, "ground_state": {"method": "r²SCAN+rVV10", "program": "dft", "energy_above_hull_meV_per_atom": 14, "magnetic_order": "none"}, "notes_on_the_results": {"notes": ["The bands are r²SCAN's, corrected by a fit to HSE06's own levels at 35 k-points. Near the edges the fit misses a point that is left out of it by about 3 meV, on average.", "The bands have a gap of 0.95 eV, against a gap of 0.73 eV in r²SCAN with spin–orbit coupling. HSE06 was made self-consistent on a thin k-mesh, which can widen a narrow gap by about 0.05 eV.", "The sums count the calculated bands' states within 1.2 eV of the band edges, with BoltzTraP2's limit on the Fermi function's argument (fd._FD_XMAX) set to 60. For the second set, our script finds the mean squared velocity at each energy in bins of 0.005 meV, on up to eight randomly shifted k-meshes.", "BoltzTraP2 interpolated the bands from 514 k-points that symmetry leaves distinct, and misses further points near the edges by about 1 meV. The crystal's lattice planes lie up to 25.6 Å apart, so each k-point near a band edge was put on a line of 16 across the zone, at right angles to those planes. As a check, the sums were repeated with lines of half as many, and with a Fourier series that is smoother from one line to the next, each time with other random shifts. That changes the given tables of Seebeck coefficients and conductivities by 5% or less, with a coefficient's size taken as at least 86 μV/K and at most 500. Any that it changes by over 5%, or doesn't give, is null, as is an axis's coefficient wherever its conductivity is. So is any mass or power factor that rests on one, or itself changes by over 10%, or whose best doping isn't settled. The values along an axis are null wherever it conducts under 2% as well as the best, since the fit's errors of a few meV can exceed the bands' own dispersion along it.", "The undoped crystal's own electrons and holes change the coefficient by 10 μV/K or more up to 10¹⁸ per cm³ at 900 K, and the second set's often at heavier doping and lower temperature too. Those values hang on the gap, and on giving electrons and holes the same relaxation time.", "The undoped values hang on the gap, and the coefficient above all on the assumption that electrons and holes have the same relaxation time. At 600 and 900 K the two sets disagree even in its sign, so the bands alone don't settle it. At 600 K they hold only for a perfect crystal, since a real one's defects can outnumber so few carriers. At 300 K so few carriers cross the gap that they aren't given.", "The values without an axis are for grains of all orientations side by side. It can conduct under 5% as well along c as it does at best, so the coefficient there is of little use, and a few carriers of the other sign can set it.", "The highest power factor is sought among the dopings of 10¹⁷ to 10²¹ per cm³ that give the coefficient the carriers' own sign, and leave the Fermi level within 0.5 eV of the gap. At 900 K it is still rising at one of those limits. At 300, 600 and 900 K its coefficient is under 100 μV/K in size, so the carriers' own conduction of heat would leave a poor thermoelectric.", "The remaining notes are on the crystal's structure and ground state.", "The crystal's relaxation moved far from the starting structure.", "At its size, the gap in r²SCAN+rVV10 is typically 20 to 40% too narrow, by our tests, and can be under half the real one."]}, "run_times": {"this_property": ["r²SCAN single point, 2 runs (12 atoms): 8 s (49 k-points) and 17 s (225 k-points) on 4 vCPUs (AMD EPYC).", "r²SCAN single point with band energies (12 atoms, 144 k-points, bands at 122 k-points): 20 s on 16 vCPUs (AMD EPYC).", "r²SCAN single point with band energies (12 atoms, 144 k-points, bands at 21 k-points): 25 s on 4 vCPUs (AMD EPYC).", "r²SCAN+SOC single point with band energies, 5 runs (12 atoms, 144 k-points): from 10 s (bands at 4 k-points) to 67 s (bands at 63 k-points) on 16 vCPUs, summing to 2.8 min.", "Gaussian-process model of a hybrid's correction to the bands, 3 runs: 1 to 2 s each on 4 vCPUs (AMD EPYC), summing to 4 s.", "HSE06+SOC single point with band energies, 3 runs (12 atoms, 25 k-points, light settings): from 9.1 min (bands at 9 k-points) to 12 min (bands at 12 k-points) on 16 vCPUs (Intel Xeon), summing to 30 min.", "r²SCAN+SOC single point with band energies, 5 runs (12 atoms, 144 k-points): from 60 s to 99 s (both of those: bands at 89 k-points) on 16 vCPUs (Intel Xeon), summing to 6.2 min.", "BoltzTraP2, band interpolation and Boltzmann transport, 3 runs (12 atoms, 16 bands): from 21 s (266 irreducible k-points) to 93 s (514 irreducible k-points) on 4 vCPUs (AMD EPYC), summing to 3.0 min.", "Together these used 11 vCPU-hours."]}}